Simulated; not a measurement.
{"formula": "AgReCl6", "space_group": "C2/m", "property": "effective masses", "method": {"name": "r²SCAN+rVV10 without spin–orbit coupling or phonons, as the bare bands' conductivity masses, averaged over each edge's carriers at 300 K", "program": "The DFT code and BoltzTraP2 26.3.1"}, "notes": ["A carrier's mass is the harmonic mean over directions.", "The distance to the next band is the least at one k-point, among the states within 0.1 eV of the edge.", "The masses are averaged over magnetic domains.", "Spin–orbit coupling on its heavy atoms can change the masses markedly.", "The moments are held in their order, which a real crystal may have lost at 300 K. Another order, even of nearly the same energy, can halve or double a heavy mass.", "The remaining notes are on the crystal's structure and ground state.", "Without a U, the gap in r²SCAN+rVV10 of a compound with moments on an open d shell can be several times too narrow.", "The magnetic orders were compared without spin–orbit coupling, which is strong on Re, and can change which is lowest.", "r²SCAN+rVV10 can choose the wrong magnetic order, or give one to a crystal that really has none."], "caution": "Some of these results are doubtful; see the notes after them.", "values": {"electron_mass_mₑ": 11, "electron_masses_by_direction_mₑ": {"along b": 7.1, "at 17° from c": 11, "at 17° from the normal to the bc plane": 20}, "electron_mass_within_layers_mₑ": 14, "electron_density_of_states_mass_mₑ": 9.3, "effective_density_of_conduction_states_at_300_K_per_cm3": 7.1e+20, "distance_to_the_next_conduction_band_of_its_spin_eV": 0.68, "hole_mass_mₑ": 2.3, "hole_masses_by_direction_mₑ": {"along [101]": 0.95, "along b": 5.4, "at 3° from [10−1]": 13}, "hole_mass_within_layers_mₑ": 1.8, "hole_density_of_states_mass_mₑ": 4.8, "effective_density_of_valence_states_at_300_K_per_cm3": 2.6e+20, "distance_to_the_next_valence_band_of_its_spin_eV": 0.01}, "structure": {"cell": {"a": 6.464, "b": 10.262, "c": 6.142, "beta": 107.66}, "sites": [["Ag", "2a", 0, 0, 0], ["Re", "2d", 0, 0.5, 0.5], ["Cl", "4i", 0.2587, 0, 0.7073], ["Cl", "8j", 0.2025, 0.3382, 0.7381]], "relaxed_in": "r²SCAN+rVV10", "starting_structure": "a calculated one from the Alexandria database"}, "ground_state": {"method": "r²SCAN+rVV10", "program": "dft", "energy_above_hull_meV_per_atom": 27, "magnetic_order": "antiferromagnetic"}, "notes_on_the_results": {"notes": ["The gap of these bands, 0.12 eV, is well under HSE06's, 0.95, so their edges may be other states than the real ones, or have other shapes.", "The magnetic cell is twice as large as the crystal's primitive cell. That folds the bands, so the next band can be the same one, brought from another wavevector.", "The remaining notes are on the crystal's structure and ground state.", "In its magnetic order, a distortion strains the crystal by up to 1.0% and shifts atoms by up to 0.06 Å, which is averaged out in the structure that is given."], "on_the_method": {"known_error": "We have no test on magnets or on bands as narrow as its electrons', whose masses depend strongly on the functional, and whose real carriers often hop as small polarons."}}, "run_times": {"this_property": ["r²SCAN+rVV10 single point with band energies, 6 runs (16 atoms, 256 k-points, spin-polarised): from 86 s (bands at 291 k-points) to 2.5 min (bands at 320 k-points) on 16 vCPUs (Intel Xeon), summing to 11 min.", "BoltzTraP2, band interpolation and Boltzmann transport (16 atoms, 10 bands, 589 irreducible k-points): 7 s on 4 vCPUs (AMD EPYC).", "Together these used 3.1 vCPU-hours."]}}